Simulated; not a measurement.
{"formula": "BaAsS3", "space_group": "P2_1/c", "property": "band gap", "method": {"name": "HSE06, without phonons or spin–orbit coupling, but for the values that name the coupling", "program": "dft", "known_error": "In our tests on 150 semiconductors to which it gave 1 to 4 eV, HSE06 missed the measured gap by 0.3 eV on average, and was up to about 1 eV too narrow in ionic ones."}, "notes": ["HSE06's band edges were sought on its k-mesh, at points where the ground state's bands lie at or near their edges, and where its own levels pointed to a narrower gap. So a place that symmetry doesn't fix is usually taken from those bands, and is only rough.", "Coordinates of k are in the reciprocal axes of the conventional cell."], "structure": {"cell": {"a": 6.866, "b": 7.967, "c": 11.944, "beta": 123.69}, "sites": [["Ba", "4e", 0.2004, 0.1068, 0.247], ["As", "4e", 0.1303, 0.6149, 0.0685], ["S", "4e", 0.1118, 0.1971, 0.95], ["S", "4e", 0.2972, 0.6976, 0.9698], ["S", "4e", 0.3517, 0.5114, 0.2665]], "relaxed_in": "r²SCAN+rVV10", "starting_structure": "a calculated one from the Alexandria database"}, "values": {"band_gap_eV": 3.26, "gap_type": "indirect", "valence_top_at": "near k = (0.43, 0, −0.36)", "conduction_bottom_at": "zone-boundary point k = (0.5, 0, 0)", "least_direct_gap_eV": 3.35, "least_direct_gap_at": "near k = (0.01, 0.2, −0.11)", "band_gap_with_spin_orbit_eV": 3.26}, "ground_state": {"method": "r²SCAN+rVV10", "program": "dft", "energy_above_hull_meV_per_atom": 5, "band_gap_eV": 2.55, "magnetic_order": "none"}, "notes_on_the_results": {"notes": ["At their nearest, the two edges' k-points lie 0.28 Å⁻¹ apart.", "Spin–orbit coupling doesn't change the gap in r²SCAN on this structure, and so is taken not to change HSE06's."]}, "run_times": {"this_property": ["HSE06 single point with band energies (20 atoms, 24 k-points, bands at 8 k-points): 35 s on 32 vCPUs (AMD EPYC).", "r²SCAN single point (20 atoms, 24 k-points): 16 s on 4 vCPUs (AMD EPYC).", "r²SCAN single point (20 atoms, 72 k-points): 11 s on 16 vCPUs (AMD EPYC).", "r²SCAN single point with band energies, 3 runs (20 atoms, 24 k-points): from 13 s (bands at 40 k-points) to 17 s (bands at 54 k-points) on 16 vCPUs (AMD EPYC), summing to 44 s.", "r²SCAN+SOC single point with band energies (20 atoms, 24 k-points, with a search for the band edges over many further k-points): 28 s on 16 vCPUs (AMD EPYC).", "Together these used 42 vCPU-minutes.", "Of these, the runs added for a study of the band edges with spin–orbit coupling (methods run: r²SCAN, r²SCAN+SOC) used 23 vCPU-minutes.", "A calculation may also rest on runs that weren't added for it."]}}